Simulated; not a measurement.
{"formula": "Cs2TlInCl6", "space_group": "Fm-3m", "property": "Bader charges", "method": {"name": "r²SCAN+rVV10, with Bader's analysis of the density", "program": "our DFT code", "known_error": "In our tests on over 100 crystals, our DFT code's and VASP's mean charges of an element differed by 0.01 e in the median, and by about 0.3 e at most, in perchlorates, where our DFT code's match a calculation with all the electrons."}, "notes": ["A Bader charge is not an oxidation state: in a salt it's usually smaller, and in an alloy it also counts how the atoms share the space.", "Our own script averages the atoms' charges, and gives any maximum of the density on a bond between two like atoms of a non-metal or metalloid to those atoms.", "The values leave out spin–orbit coupling.", "The remaining notes are on the crystal's structure and ground state.", "Without spin–orbit coupling, the gap in r²SCAN+rVV10 of a halide of Tl or Pb is typically about 10% too narrow."], "structure": {"cell": {"a": 10.981}, "sites": [["Cs", "8c", 0.25, 0.25, 0.25], ["Tl", "4a", 0, 0, 0], ["In", "4b", 0.5, 0.5, 0.5], ["Cl", "24e", 0.271, 0, 0]], "relaxed_in": "r²SCAN+rVV10", "starting_structure": "a calculated one from the Materials Project"}, "values": {"mean_charges_e": {"Cs": 0.9, "Tl": 0.76, "In": 1.73, "Cl": -0.71}, "mean_basin_volumes_Å3": {"Cs": 41.9, "Tl": 27.9, "In": 13.4, "Cl": 34.0}}, "ground_state": {"method": "r²SCAN+rVV10", "program": "our DFT code", "energy_above_hull_meV_per_atom": 18, "magnetic_order": "none"}, "run_times": {"this_property": ["Our DFT code, r²SCAN+rVV10 single point with Bader charges (10 atoms, 5×5×5 k-mesh): 16 s on 4 vCPUs (Intel Xeon)."]}}